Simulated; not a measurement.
{"material": "amorphous SiO₂/largely crystalline HfO₂ with an oxide layer of 50% Li and 50% Nb", "family": "dipole layers between amorphous silica and largely crystalline hafnia", "design": {"dopant": "Li", "codopant": "Nb", "share": 50}, "added_cations_1e14_per_cm2": {"Li": 3.63, "Nb": 3.63}, "method": "Learned potentials made this structure. NEP89 quenched the two films, and PET-MAD relaxed them, and then, with every mass set to 25 u, melted the middle of the stack at 5000 K, held it at 3200 K for 4.5 ps, cooled it to 1400 K in 9 ps and then to 100 K, and relaxed it. r²SCAN at 500 eV (PAW, Γ point, dipole correction) then relaxed it for up to 12 steps, towards 0.12 eV/Å. Atoms tagged 0 stayed where the potentials put them, and those tagged 2 moved as one body. The undoped stacks' and crystalline oxides' values were calculated beforehand in the DFT code, with the same PAW files. A threshold shift is the vacuum step of a blank, which is the same stack with a layer of HfO₂, less this stack's.", "check_against_measurements": "This method missed its check: for six elements, differences between mean shifts were 0.32 V off, where 0.25 was allowed and predicting no change gives 0.44. That supports a large change's direction, and not its size. The other quantities are unchecked. No measured shift was compared for Li. No measured shift was compared for Nb.", "limits": "There is no silicon channel, gate metal or fixed charge, and the layer was put at the interface by hand. The potentials have no explicit long-range electrostatics. PET-MAD's energies favour large dipoles more than r²SCAN's do, so it probably exaggerates differences between layers. The slab's free faces can set its gap. The melt's height is fixed by an assumed volume for each oxide, which the added thickness mostly repeats.", "note": "This is one small glass. Its step scatters from glass to glass by 0.6 to 1.2 V, depending on the layer, so only the mean of many is a prediction. A state's shares are as the DFT code divides it among the atoms, and another division would give other shares.", "zero_of_the_shifts": "The blank only adds HfO₂ to HfO₂, which should shift nothing, yet its vacuum step lies 0.26 ± 0.05 V from that of the stack with no layer, for an unknown cause. So the zero of these shifts is unsure by about that much, and those from the blank were mostly more negative than the measured ones.", "threshold_shift_of_all_cells_V": {"mean": -0.575, "standard_error": 0.079, "cells": 125, "mean_from_the_stack_with_no_layer": -0.315}, "r2SCAN": {"vacuum_step_hafnia_less_silica_eV": -0.825, "slab_gap_eV": 3.563, "highest_filled_state_shares": {"O": 0.95, "Si": 0.02, "Hf": 0.01, "Nb": 0.01, "Li": 0.0}, "lowest_empty_state_shares": {"O": 0.32, "Si": 0.02, "Hf": 0.04, "Nb": 0.62, "Li": 0.0}, "threshold_shift_V": -0.592, "largest_force_left_eV_per_angstrom": 0.706, "dopants": {"Li": {"effective_coordination_number": 3.32, "oxygen_bond_angstrom": 1.991, "share_of_its_oxygens_on_Si": 0.53, "share_of_its_oxygens_on_Hf": 0.53}, "Nb": {"effective_coordination_number": 5.04, "oxygen_bond_angstrom": 1.949, "share_of_its_oxygens_on_Si": 0.55, "share_of_its_oxygens_on_Hf": 0.35}}, "Si_O_Si_bridges": 39, "oxygens_on_one_Si": 18, "O_O_bonds": 0}, "structure_from_the_learned_potentials": {"cell_angstrom": [10.5, 10.5, 29.0], "elements": "O O O O O O Si O O O O O Si Si O O Si O O Si O O Si Si O O O Si O Si Si O O O O O Si O O O Si O O Si Si Si O Si Si Si Si Si O O Si Si O O O O O Si O O Si O O O O O O O Hf O Hf Hf O Hf Hf Hf O Hf O O O O O O O Hf Hf O Hf Hf O O O O Hf O O O Hf O O O O Hf O O O O O Hf O O O Hf Hf Hf O Hf O O O Hf Hf O O O O O O O O O O Hf Hf O O O Hf O O Nb O Li Nb O O Li O O Nb O O O Nb O Li Li O O", "tags": "11011101000011110100001111110101011001101010001011111001111110011000000121112121222212212121211121221121211211122111211112222122112212222121112211111111111111111111", "positions_angstrom": [[7.188, 7.554, 13.008], [3.555, 9.232, 12.977], [5.738, 10.232, 6.452], [1.715, 6.271, 17.075], [9.717, 6.55, 12.401], [4.167, 0.594, 11.037], [6.43, 6.566, 7.68], [1.545, 8.04, 12.077], [1.25, 0.537, 7.565], [0.655, 1.933, 5.444], [3.642, 8.702, 6.89], [6.142, 5.999, 9.202], [7.34, 3.694, 13.569], [4.946, 6.562, 10.139], [10.066, 1.322, 9.217], [3.104, 4.761, 18.884], [0.728, 7.141, 8.081], [2.222, 1.735, 9.651], [9.621, 7.134, 5.534], [8.644, 1.46, 8.419], [10.139, 5.967, 7.838], [3.02, 0.403, 5.772], [3.166, 5.071, 12.092], [9.062, 9.819, 11.601], [1.558, 4.908, 11.972], [7.975, 2.638, 14.642], [5.451, 7.674, 11.167], [8.792, 7.514, 13.32], [0.461, 9.756, 5.339], [1.779, 5.703, 18.647], [0.999, 1.764, 8.601], [4.15, 5.292, 10.755], [2.16, 6.698, 7.428], [0.959, 7.37, 9.652], [3.779, 3.679, 12.584], [4.944, 6.432, 6.965], [1.363, 0.512, 5.948], [7.889, 2.344, 9.606], [7.775, 9.068, 10.916], [7.773, 0.113, 8.193], [3.214, 0.418, 9.734], [8.379, 9.39, 6.022], [7.154, 2.968, 12.057], [7.14, 9.61, 7.08], [4.124, 10.233, 6.829], [3.674, 7.267, 7.601], [4.256, 1.196, 13.594], [10.28, 2.947, 6.429], [1.188, 8.634, 10.623], [6.578, 8.552, 11.891], [2.708, 7.876, 13.173], [8.446, 2.401, 11.169], [2.831, 3.348, 15.173], [0.056, 8.493, 7.485], [9.87, 8.713, 6.033], [4.46, 10.493, 12.551], [7.033, 6.106, 18.182], [0.538, 5.894, 14.468], [5.876, 4.179, 13.965], [0.284, 2.419, 17.645], [0.063, 8.796, 15.697], [9.252, 5.818, 6.482], [8.962, 2.128, 6.967], [5.965, 9.907, 12.528], [10.433, 10.278, 16.306], [9.746, 4.379, 5.838], [3.961, 7.389, 9.196], [6.796, 8.162, 7.743], [7.65, 5.815, 6.887], [4.055, 0.388, 8.323], [0.745, 3.134, 7.745], [2.35, 9.579, 9.991], [5.251, 6.592, 22.131], [8.816, 6.796, 20.042], [5.452, 9.806, 17.388], [8.903, 5.513, 18.439], [5.25, 2.708, 23.604], [7.03, 7.983, 19.485], [3.5, 4.004, 23.234], [1.896, 0.6, 18.11], [1.751, 2.708, 23.606], [7.002, 9.255, 23.232], [0.001, 0.225, 21.846], [7.0, 2.754, 21.65], [1.713, 1.849, 19.918], [5.253, 7.96, 23.602], [5.25, 10.4, 23.656], [0.461, 4.81, 19.001], [3.498, 2.753, 21.649], [9.658, 3.08, 16.079], [3.5, 9.254, 23.232], [6.406, 10.245, 15.643], [6.998, 4.004, 23.234], [10.344, 2.871, 19.555], [0.118, 3.336, 14.283], [4.57, 5.568, 16.279], [3.5, 0.226, 21.842], [5.258, 1.613, 20.079], [8.748, 6.59, 22.132], [0.004, 8.005, 21.645], [8.844, 1.506, 19.933], [8.018, 2.97, 17.371], [0.001, 9.252, 23.233], [1.682, 9.539, 19.686], [3.502, 5.477, 21.845], [8.45, 4.82, 13.502], [5.526, 3.8, 18.969], [1.75, 6.59, 22.13], [9.973, 7.264, 17.876], [9.657, 3.435, 11.51], [9.219, 0.804, 15.954], [8.751, 7.959, 23.603], [8.75, 10.401, 23.661], [7.07, 2.466, 19.351], [6.744, 0.861, 18.044], [5.38, 2.374, 15.903], [0.001, 2.752, 21.652], [7.118, 1.475, 16.092], [10.346, 8.475, 19.496], [3.735, 2.82, 19.502], [8.588, 9.273, 19.742], [5.252, 1.341, 22.131], [3.502, 8.003, 21.647], [1.75, 5.15, 23.657], [5.25, 5.15, 23.659], [5.112, 5.603, 18.313], [1.75, 1.34, 22.134], [8.752, 2.71, 23.607], [1.761, 6.904, 19.801], [3.477, 6.451, 12.932], [8.747, 5.15, 23.66], [6.999, 5.476, 21.844], [5.346, 9.257, 19.493], [7.004, 8.005, 21.646], [1.75, 7.959, 23.601], [7.003, 0.228, 21.844], [1.751, 10.4, 23.659], [3.457, 8.522, 19.586], [10.499, 4.004, 23.236], [3.341, 1.921, 17.876], [4.749, 8.354, 15.93], [9.252, 9.086, 13.046], [8.752, 1.342, 22.135], [10.498, 5.476, 21.846], [8.761, 7.23, 14.935], [10.447, 6.872, 15.867], [9.606, 5.078, 16.532], [1.603, 2.014, 14.833], [3.518, 7.065, 16.13], [1.344, 0.559, 16.085], [8.79, 0.906, 11.72], [8.602, 0.139, 18.556], [3.41, 9.78, 17.869], [5.264, 6.715, 20.027], [10.333, 4.704, 12.883], [6.938, 8.548, 17.579], [2.326, 7.75, 14.747], [8.587, 3.985, 19.682], [4.364, 2.946, 14.432], [3.777, 7.228, 18.07], [5.271, 3.412, 11.408], [7.11, 8.368, 15.61], [10.367, 9.54, 10.711], [10.418, 10.069, 17.958]]}, "structure_after_r2SCAN": {"cell_angstrom": [10.5, 10.5, 29.0], "elements": "O O O O O O Si O O O O O Si Si O O Si O O Si O O Si Si O O O Si O Si Si O O O O O Si O O O Si O O Si Si Si O Si Si Si Si Si O O Si Si O O O O O Si O O Si O O O O O O O Hf O Hf Hf O Hf Hf Hf O Hf O O O O O O O Hf Hf O Hf Hf O O O O Hf O O O Hf O O O O Hf O O O O O Hf O O O Hf Hf Hf O Hf O O O Hf Hf O O O O O O O O O O Hf Hf O O O Hf O O Nb O Li Nb O O Li O O Nb O O O Nb O Li Li O O", "tags": "11011101000011110100001111110101011001101010001011111001111110011000000121112121222212212121211121221121211211122111211112222122112212222121112211111111111111111111", "positions_angstrom": [[7.196, 7.695, 12.981], [3.425, 9.62, 13.132], [5.738, 10.232, 6.452], [1.842, 6.08, 16.793], [9.693, 6.604, 12.192], [4.152, 0.704, 11.061], [6.43, 6.566, 7.68], [1.547, 8.234, 12.105], [1.25, 0.537, 7.565], [0.655, 1.933, 5.444], [3.642, 8.702, 6.89], [6.142, 5.999, 9.202], [7.481, 3.686, 13.444], [5.005, 6.651, 10.162], [10.07, 1.314, 9.206], [3.227, 4.362, 18.443], [0.728, 7.141, 8.081], [2.221, 1.759, 9.642], [9.621, 7.134, 5.534], [8.644, 1.46, 8.419], [10.139, 5.967, 7.838], [3.02, 0.403, 5.772], [3.158, 5.4, 12.217], [9.106, 9.903, 11.563], [1.642, 5.188, 11.738], [8.119, 2.608, 14.492], [5.487, 7.863, 11.085], [8.829, 7.536, 13.188], [0.461, 9.756, 5.339], [1.933, 5.372, 18.292], [0.999, 1.764, 8.601], [4.296, 5.456, 10.998], [2.16, 6.698, 7.428], [0.995, 7.405, 9.647], [3.613, 4.131, 13.042], [4.944, 6.432, 6.965], [1.363, 0.512, 5.948], [7.903, 2.369, 9.551], [7.749, 9.258, 10.917], [7.773, 0.113, 8.193], [3.237, 0.465, 9.745], [8.379, 9.39, 6.022], [7.291, 3.0, 11.95], [7.14, 9.61, 7.08], [4.124, 10.233, 6.829], [3.674, 7.267, 7.601], [4.385, 1.562, 13.569], [10.28, 2.947, 6.429], [1.196, 8.691, 10.593], [6.567, 8.724, 11.891], [2.653, 8.21, 13.262], [8.553, 2.455, 11.064], [2.786, 2.986, 15.486], [0.056, 8.493, 7.485], [9.87, 8.713, 6.033], [4.466, 10.761, 12.621], [7.143, 5.941, 17.758], [0.725, 5.896, 14.192], [6.018, 4.192, 13.743], [0.435, 2.236, 17.327], [-0.045, 8.713, 15.484], [9.252, 5.818, 6.482], [8.962, 2.128, 6.967], [5.904, 10.025, 12.579], [10.442, 10.174, 16.112], [9.746, 4.379, 5.838], [3.961, 7.389, 9.196], [6.796, 8.162, 7.743], [7.65, 5.815, 6.887], [4.055, 0.388, 8.323], [0.745, 3.134, 7.745], [2.38, 9.619, 9.985], [5.415, 6.275, 21.81], [8.905, 6.527, 19.704], [5.422, 9.804, 17.214], [8.988, 5.2, 18.109], [5.415, 2.391, 23.283], [7.096, 7.75, 19.123], [3.665, 3.687, 22.913], [2.071, 0.196, 17.832], [1.915, 2.391, 23.286], [7.166, 8.938, 22.911], [0.165, -0.092, 21.525], [7.165, 2.437, 21.329], [1.908, 1.564, 19.534], [5.418, 7.643, 23.281], [5.415, 10.083, 23.335], [0.574, 4.563, 18.673], [3.663, 2.436, 21.328], [9.883, 2.965, 15.756], [3.665, 8.937, 22.911], [6.096, 10.45, 15.461], [7.163, 3.687, 22.913], [10.504, 2.616, 19.229], [0.293, 3.307, 13.959], [4.49, 5.208, 15.803], [3.665, -0.091, 21.522], [5.46, 1.344, 19.811], [8.913, 6.273, 21.811], [0.169, 7.688, 21.325], [9.014, 1.259, 19.631], [8.225, 3.003, 17.208], [0.166, 8.935, 22.912], [1.828, 9.207, 19.386], [3.666, 5.16, 21.524], [8.617, 4.791, 13.364], [5.658, 3.58, 18.822], [1.915, 6.273, 21.809], [10.076, 7.043, 17.61], [9.775, 3.515, 11.27], [9.237, 0.714, 15.782], [8.916, 7.642, 23.282], [8.915, 10.084, 23.34], [7.262, 2.315, 19.155], [6.918, 0.764, 17.821], [5.61, 2.728, 15.994], [0.166, 2.435, 21.331], [7.175, 1.491, 15.937], [10.405, 8.224, 19.23], [3.92, 2.46, 19.197], [8.666, 9.022, 19.477], [5.416, 1.024, 21.811], [3.666, 7.686, 21.326], [1.915, 4.833, 23.336], [5.415, 4.833, 23.338], [5.277, 5.258, 17.899], [1.915, 1.023, 21.813], [8.916, 2.392, 23.286], [2.009, 6.523, 19.492], [3.484, 6.794, 13.062], [8.912, 4.833, 23.339], [7.164, 5.159, 21.524], [5.367, 9.004, 19.239], [7.169, 7.688, 21.326], [1.915, 7.641, 23.28], [7.168, -0.089, 21.523], [1.916, 10.082, 23.339], [3.571, 8.095, 19.248], [10.664, 3.687, 22.915], [3.849, 1.166, 17.723], [4.993, 8.04, 15.556], [9.301, 9.124, 12.98], [8.917, 1.024, 21.814], [10.663, 5.159, 21.525], [8.845, 7.066, 14.751], [10.579, 6.798, 15.646], [9.799, 4.929, 16.216], [1.892, 1.662, 14.523], [3.64, 6.915, 15.784], [1.407, 0.337, 15.842], [8.944, 1.0, 11.699], [8.645, -0.093, 18.304], [3.391, 9.206, 17.414], [5.4, 6.398, 19.662], [10.439, 4.756, 12.662], [6.975, 8.559, 17.298], [2.256, 7.966, 14.827], [8.788, 3.785, 19.521], [4.354, 3.248, 14.692], [4.031, 6.856, 17.69], [5.324, 3.826, 11.959], [6.984, 8.147, 15.357], [10.356, 9.562, 10.618], [10.505, 9.903, 17.754]]}, "run_times": ["melt and quench of 2 cells with the learned potential PET-MAD, 64 runs (164 atoms): 2,127 to 5,883 s each on 4 vCPUs (AMD EPYC, Intel Xeon).", "r²SCAN relaxation, 125 runs (164 atoms): 100 to 627 s each on 16 vCPUs (AMD EPYC, Intel Xeon).", "HSE06 single point, 4 runs (164 atoms): 667 to 823 s each on 16 vCPUs (AMD EPYC, Intel Xeon)."]}